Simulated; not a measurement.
{"formula": "TiVO4", "space_group": "C2/m", "property": "Raman spectrum", "method": {"name": "harmonic modes at Γ, from force constants by displacements in r²SCAN+U", "program": "The DFT code, with our own scripts for the modes and their symmetries", "known_error": "In our tests on 11 magnets with a gap, ten of them with a U, half of 62 measured Raman lines were met within 1.2%, and nine in ten within 3.8%."}, "notes": ["Only a few kinds of bond are examined in naming a mode's motion, so it may also stretch others.", "Scattering by magnons is left out.", "The remaining notes are on the crystal's structure and ground state.", "r²SCAN+U can choose the wrong magnetic order, or give one to a crystal that really has none.", "A U can give moments to a compound with one d electron that really has none, as it does the metal SrVO₃, and VO₂, whose ions really pair."], "caution": "The crystal's structure or ground state is in some doubt; see the notes after the results.", "structure": {"cell": {"a": 12.203, "b": 3.741, "c": 6.45, "beta": 106.91}, "sites": [["Ti", "4i", 0.1006, 0, 0.197], ["V", "4i", 0.1982, 0, 0.7809], ["O", "4i", 0.0576, 0, 0.8724], ["O", "4i", 0.1337, 0, 0.5147], ["O", "4i", 0.2614, 0, 0.1454], ["O", "4i", 0.3593, 0, 0.7856]], "relaxed_in": "r²SCAN+U (U = 1.4 eV on Ti and 1 eV on V)", "starting_structure": "a calculated one from the Alexandria database"}, "values": {"lines_allowed_by_symmetry": 18, "strongest_line_cm-1": null, "strongest_line_percent_of_area": null, "strongest_line_efficiency_1e-9_per_cm_per_sr": null, "total_efficiency_1e-9_per_cm_per_sr": null, "lines": [{"frequency_cm-1": 133, "symmetry": "Bg", "kinetic_energy_and_motion": "Ti 75%"}, {"frequency_cm-1": 136, "symmetry": "Ag", "kinetic_energy_and_motion": "Ti 45%, V 37%, O 18%"}, {"frequency_cm-1": 158, "symmetry": "Ag", "kinetic_energy_and_motion": "O 74%, Ti 18%"}, {"frequency_cm-1": 194, "symmetry": "Bg", "kinetic_energy_and_motion": "O 57%, V 31%"}, {"frequency_cm-1": 218, "symmetry": "Ag", "kinetic_energy_and_motion": "V 55%, O 30%, Ti 15%"}, {"frequency_cm-1": 240, "symmetry": "Bg", "kinetic_energy_and_motion": "O 97%"}, {"frequency_cm-1": 268, "symmetry": "Bg", "kinetic_energy_and_motion": "O 48%, V 47%"}, {"frequency_cm-1": 290, "symmetry": "Ag", "kinetic_energy_and_motion": "O 73%, Ti 19%"}, {"frequency_cm-1": 348, "symmetry": "Ag", "kinetic_energy_and_motion": "O 61%, Ti 25%"}, {"frequency_cm-1": 402, "symmetry": "Ag", "kinetic_energy_and_motion": "O 88%"}, {"frequency_cm-1": 436, "symmetry": "Ag", "kinetic_energy_and_motion": "O 55%, Ti 35%"}, {"frequency_cm-1": 455, "symmetry": "Ag", "kinetic_energy_and_motion": "O 63%, V 30%; stretches V–O"}, {"frequency_cm-1": 497, "symmetry": "Ag", "kinetic_energy_and_motion": "O 92%"}, {"frequency_cm-1": 507, "symmetry": "Bg", "kinetic_energy_and_motion": "O 88%; stretches V–O"}, {"frequency_cm-1": 539, "symmetry": "Ag", "kinetic_energy_and_motion": "O 70%, Ti 22%"}, {"frequency_cm-1": 653, "symmetry": "Bg", "kinetic_energy_and_motion": "O 98%; stretches V–O"}, {"frequency_cm-1": 706, "symmetry": "Ag", "kinetic_energy_and_motion": "O 93%; stretches V–O"}, {"frequency_cm-1": 887, "symmetry": "Ag", "kinetic_energy_and_motion": "O 83%, V 17%; stretches V–O"}], "optical_modes_by_where_symmetry_allows_them": {"Raman": "12Ag + 6Bg", "infrared": "5Au + 10Bu"}}, "ground_state": {"method": "r²SCAN+U", "program": "dft", "energy_above_hull_meV_per_atom": 5, "magnetic_order": "ferromagnetic", "kind_of_order_is_decided_in_this_method": false}, "notes_on_the_results": {"notes": ["The lines' areas aren't calculated. The DFT code gives a magnet's only in a GGA, and in PBEsol without a U this one has no gap, or almost none.", "A separate calculation of its harmonic spectrum, by frozen waves, found no imaginary mode at its own wavevectors.", "The remaining notes are on the crystal's structure and ground state.", "The magnetic order is undecided, since the lowest states are too close to rank with confidence."]}, "run_times": {"this_property": ["r²SCAN+U finite-difference Γ-point phonons with their ground state (12 atoms, 160 k-points, spin-polarised): 3.7 min on 16 vCPUs (AMD EPYC).", "PBEsol single point (12 atoms, 72 k-points, spin-polarised): 9 s on 4 vCPUs (AMD EPYC).", "Together these used 60 vCPU-minutes."]}}